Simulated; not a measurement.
{"formula": "BaHfV2O8", "space_group": "P-3m1", "property": "surface energy and band edges", "of": {"face": "(1 0 -1 1)", "termination": "half a plane of BaO2, with O at 1.42 Å beneath it as cut"}, "method": {"name": "r²SCAN on a slab", "program": "dft"}, "notes": ["The cut leaves half of one plane on each side, and a face that ends in a whole plane can have very different values.", "The cut breaks 12.2 Ba–O (2.84 to 3.25 Å) and 4.1 Hf–O (2.06 Å) bonds per nm², for the two new faces together.", "The slab is bare and stoichiometric. A learned potential (PET-OMat) chose its cut and starting positions, from which r²SCAN relaxed it, with its middle held.", "The values leave out spin–orbit coupling.", "The remaining notes are on the crystal's structure and ground state.", "In our tests on thirteen oxides of pentavalent V, the gap in r²SCAN was from 13% narrower than the measured one to 30% wider, and more often wider."], "caution": "Some of these results are doubtful; see the notes after them.", "structure": {"cell": {"a": 5.615, "c": 7.291}, "sites": [["Ba", "1a", 0, 0, 0], ["Hf", "1b", 0, 0, 0.5], ["V", "2d", "1/3", "2/3", 0.2482], ["O", "2d", "1/3", "2/3", 0.0231], ["O", "6i", 0.1644, 0.8356, 0.3215]], "relaxed_in": "r²SCAN", "starting_structure": "a calculated one, made by putting other elements into a structure from the Materials Project or the Crystallography Open Database and relaxing it with the learned potential PET-OMat", "slab": {"atoms": 120, "thickness_A": 20.2, "surface_cell": {"a": 9.2, "b": 11.23, "gamma": 107.8}}}, "values": {"surface_energy_J_per_m2": null, "ionisation_energy_eV": null, "electron_affinity_eV": null}, "ground_state": {"method": "r²SCAN", "program": "dft", "energy_above_hull_meV_per_atom": 0, "magnetic_order": "none"}, "notes_on_the_results": {"notes": ["More than 3.5 Å below the face, neighbouring atoms move 0.5 Å against each other as the slab relaxes, so it may no longer be a piece of this crystal. So its figures are unreliable, and none is given as a value."], "on_the_method": {"known_error": "None applies, since it gives no value."}}, "run_times": {"this_property": ["The learned potential PET-OMat, first guess at the structure, which DFT may not use (12 atoms): 12 s on 4 vCPUs (AMD EPYC).", "The learned potential PET-OMat, screening and relaxations of candidate slabs, 3 runs (at most 128 atoms): from 3.0 min (1 face) to 23 min (12 faces) on 16 vCPUs (AMD EPYC), summing to 33 min.", "r²SCAN relaxation in a fixed cell, 6 runs (cell with vacuum): from 26 s (48 atoms, 6 k-points, 6 steps) to 2.6 min (120 atoms, 4 k-points, 11 steps) on 16 vCPUs (AMD EPYC), summing to 5.9 min.", "r²SCAN single point, 7 runs (cell with vacuum): from 15 s (48 atoms, 6 k-points) to 69 s (120 atoms, 6 k-points) on 16 vCPUs (AMD EPYC), summing to 4.0 min.", "r²SCAN single point, 4 runs: from 15 s (12 atoms, 72 k-points) to 32 s (48 atoms, 3 k-points, cell with vacuum) on 4 vCPUs (AMD EPYC), summing to 93 s.", "r²SCAN single point with band energies, 3 runs (cell with vacuum): from 73 s (72 atoms, 8 k-points, bands at 18 k-points) to 2.4 min (120 atoms, 6 k-points, bands at 14 k-points) on 16 vCPUs (AMD EPYC), summing to 4.9 min.", "r²SCAN single point with band energies (12 atoms, 36 k-points, bands at 1 k-point): 6 s on 4 vCPUs (AMD EPYC).", "HSE06 single point with band energies (12 atoms, 36 k-points, bands at 1 k-point): 12 s on 16 vCPUs (AMD EPYC).", "HSE06 single point, 2 runs (48 atoms, cell with vacuum): 57 s (3 k-points) and 86 s (6 k-points) on 16 vCPUs (AMD EPYC).", "Together these used 14 vCPU-hours.", "These runs were for 3 cuts of its faces together."]}}